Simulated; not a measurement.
{"formula": "Cs2CeTb2Se6", "space_group": "C2/m", "property": "refractive index and optical absorption", "method": {"name": "r²SCAN+rVV10 by independent particles, moved to HSE06's gap, without excitons, local fields, phonons or spin–orbit coupling", "program": "our DFT code", "known_error": "We have no test with 4f electrons held in the core, and in our tests on 54 other crystals with direct gaps over 1.2 eV, it missed the refractive index measured below the gap by 3% on average."}, "notes": ["The 4f electrons of Tb are held in the core, so every transition from or to them is missing, and the real crystal can absorb light below these onsets. r²SCAN+rVV10 misplaces the f levels of Ce, so the transitions from or to them are unreliable.", "The onsets share the error of HSE06's gap. In our three tests on gaps that end in an empty f level, HSE06 without spin–orbit coupling lay 0 to 1.1 eV above the measured optical gap.", "The remaining notes are on the crystal's structure and ground state.", "Tb is calculated as trivalent, with its 4f electrons held in the core, so their moment and levels are left out. Its PAW file is pslibrary's, regenerated with an added f projector that was set by agreement with VASP.", "r²SCAN leaves the 4f electron of trivalent Ce at the Fermi level, which can make an insulator a metal. A partly filled 4f shell has several states in r²SCAN, and a calculation can end in one that is up to 0.1 eV per atom above the lowest.", "The gap in r²SCAN+rVV10 is typically 20 to 30% too narrow, by our tests."], "caution": "The crystal's structure or ground state is in some doubt; see the notes after the results.", "structure": {"cell": {"a": 7.226, "b": 12.527, "c": 8.812, "beta": 106.08}, "sites": [["Cs", "4g", 0, 0.1679, 0], ["Ce", "2c", 0, 0, 0.5], ["Tb", "4h", 0, 0.3333, 0.5], ["Se", "4i", 0.2696, 0, 0.3158], ["Se", "8j", 0.228, 0.1655, 0.6844]], "relaxed_in": "r²SCAN+rVV10", "starting_structure": "a calculated one from the Alexandria database"}, "values": {"refractive_index_at_long_wavelengths": 2.29, "electronic_permittivity": 5.24, "refractive_index_at_589_nm": 2.57, "refractive_index_at_589_nm_by_polarisation": {"perpendicular to the ab plane": 2.28, "along a": 2.7, "along b": 2.71}, "birefringence_at_long_wavelengths": 0.21, "birefringence_at_589_nm": 0.425, "abbe_number": null, "onset_of_direct_absorption_at_1_per_μm_eV": 2.34, "onset_above_band_gap_eV": 0.25, "onset_of_direct_absorption_at_10_per_μm_eV": 2.57, "direct_absorption_at_589_nm_per_μm": 0, "efficiency_of_an_ideal_solar_cell_0.5_μm_thick_by_direct_absorption_percent": 15.3}, "ground_state": {"method": "r²SCAN+rVV10", "program": "our DFT code", "energy_above_hull_meV_per_atom": 23, "magnetic_order_without_the_4f_moments_of_Tb": "none"}, "notes_on_the_results": {"notes": ["Every transition is moved up by 0.96 eV, which makes the least direct gap 2.11 eV, as in HSE06. The band gap in HSE06 is 2.08 eV, and without phonons nothing is absorbed between the two.", "The transition across r²SCAN+rVV10's least direct gap, at Γ, is forbidden or nearly so: its Kane energy 2|p|²/m is under 0.01 eV. The first transition at that point whose mean Kane energy is 1 eV or more lies 2.53 eV higher.", "Some polarisation reaches 1 per μm at 2.31 eV, and at 2.46 eV all of them do, a spread of 0.15 eV. The first polarisation lies along a and the last perpendicular to the ab plane, 90° apart.", "Up to 9 eV, the mean ε₂, smoothed by 0.1 eV, has peaks of 3.3 at 2.7 eV, 6.8 at 4.6 eV and 7.9 at 7.6 eV.", "The mean index rises by 0.3995 from 656 to 486 nm, for an Abbe number of 3.9, which doesn't count, since the crystal absorbs at or near those wavelengths.", "Sunlight (AM1.5G) offers 12.8 mA/cm² above the band gap of 2.08 eV, of which a film 500 nm thick on a mirror, with no reflection at its front, absorbs 9.4. With only the radiative loss of a perfect absorber with that gap, a film's efficiency would be 15.3%.", "The remaining notes are on the crystal's structure and ground state.", "Its Ce comes out tetravalent, with no moment, which is doubtful in a compound without N, O, F or Cl: in our tests Ce was trivalent in all 30 such compounds that had a gap and a measured structure, though most of their formulas ask for that. So the real crystal, if it exists, may have moments on Ce, and then a narrower gap or none, whatever the method's usual error."]}, "run_times": {"this_property": ["Our DFT code, HSE06 single point with band energies (11 atoms, 45 k-points, bands at 6 k-points): 9.0 min on 16 vCPUs (Intel Xeon).", "Our DFT code, r²SCAN+rVV10 single point with independent-particle optics (11 atoms, 48 k-points, 162 bands, k·p interpolation between the k-points): 2.0 min on 4 vCPUs (Intel Xeon).", "Our DFT code, r²SCAN+rVV10 single point with independent-particle optics (11 atoms, 48 k-points, 1 k-point for the optics, 41 empty bands): 44 s on 4 vCPUs (Intel Xeon).", "Together these used 2.6 vCPU-hours."]}}